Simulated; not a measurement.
{"formula": "BaPdAgSb2", "space_group": "P4/nmm", "property": "optical response and colour of a metal", "method": {"name": "r²SCAN+rVV10", "program": "dft", "known_error": "In our tests on 21 metals, its reflectance near 633 nm missed the measured one by 4 percentage points in the median, but by 19 to 28 in copper, TiN and AuAl₂, and in an earlier test by 38 in VN."}, "notes": ["The spectrum is that of independent particles, without local fields or spin–orbit coupling. The free electrons' damping isn't calculated, but taken as 0.1 eV. The transitions between bands are smeared by 0.1 eV, and their lifetimes, which would smooth peaks and dips, are left out.", "A reflectance is a flat surface's at normal incidence, and the colour is that of its mirror reflection in daylight. They and ε are means over polarisations. The film is free-standing and has that mean ε, and the sunlight is AM1.5G. The sphere is far smaller than the wavelength, and a value for a range is a mean over photon energy. The dip is the lowest clear local minimum from 390 to 750 nm, and its place is only rough.", "r²SCAN+rVV10 puts the filled d bands of Ag too high, so any transitions from them begin too low, in a true metal by some tenths of an eV.", "The lowest plasmon is taken as the first energy at which ε₁ rises through zero with an ε₂ under 2, or under 5 if that zero is sharp. The strongest peak of energy loss can lie far higher. Over 8 eV ε₁ often grazes zero, so the plasmon can be many eV wide, and another zero could have counted. Its energy hasn't been tested against measurement."], "values": {"unscreened_plasma_energy_of_free_electrons_eV": 3.94, "least_unscreened_plasma_energy_over_polarisations_eV": 2.72, "polarisation_of_plasmon_and_onset": "across c", "lowest_plasmon_eV": 11.59, "interband_onset_eV": null, "reflectance_percent": {"450 nm": 40, "550 nm": 35, "633 nm": 45, "650 nm": 50}, "permittivity_at_633_nm": {"ε1": -1.8, "ε2": 6.1}, "dip_in_reflectance": {"wavelength_nm": 510, "reflectance_percent": 34}, "interband_ε2": {"0.5 eV": 78, "0.75 eV": 44, "1 eV": 22, "1.25 eV": 10, "1.5 eV": 7.7, "2 eV": 5.7, "3 eV": 11, "5 eV": 7.2}, "plasmonic_quality_−ε1/ε2_at_633_nm": 0.29, "colour_CIELAB": {"L*": 66, "a*": 8, "b*": -4, "C*": 9}, "sunlight_absorbed_by_an_opaque_piece_percent": 43, "daylight_through_a_10_nm_film_percent": 50, "width_of_hyperbolic_range_eV": 0.0, "absorption_of_a_small_sphere_in_water_um2_per_um3": {"400 to 700 nm": 23, "700 to 1350 nm": 7.9}, "mean_interband_ε2_from_800_to_2500_nm": 28}, "structure": {"origin_choice": 2, "cell": {"a": 4.829, "c": 10.962}, "sites": [["Ba", "2c", 0.25, 0.25, 0.2398], ["Pd", "2a", 0.75, 0.25, 0], ["Ag", "2c", 0.25, 0.25, 0.6374], ["Sb", "2b", 0.75, 0.25, 0.5], ["Sb", "2c", 0.25, 0.25, 0.8878]], "relaxed_in": "r²SCAN+rVV10", "starting_structure": "a calculated one from the Open Quantum Materials Database"}, "ground_state": {"method": "r²SCAN+rVV10", "program": "dft", "energy_above_hull_meV_per_atom": 82, "magnetic_order": "none"}, "notes_on_the_results": {"notes": ["The free electrons' plasma energy is 3.94 eV (4.4 across c and 2.7 along c). The plasmon is given for light polarised across c, where the crystal conducts best. That polarisation's ε₁ first rises through zero at 2.23 eV, but with an ε₂ of 6.9 that is too damped to count as a plasmon. The lowest zero that is sharp, or has little loss, is the plasmon at 11.59 eV.", "Up to 8 eV, the mean ε₂ of the transitions between bands has local peaks of 11 at 2.9 eV and 8.3 at 4.4 eV. For light polarised across c, the ε₂ of the transitions between bands is already over 1 at 0.3 eV, the lowest energy that is looked at, so no onset is given. A clear window, in which it stays under 1 just above the plasmon, is looked for only where the plasmon lies under 5 eV.", "At 633 nm, by axis, ε is −3.6 + 5.7i across c and 1.7 + 7.1i along c. Depending on the polarisation, it reflects 51% across c and 32% along c, a contrast of 19 points.", "Between 0.5 and 5 eV, a small sphere of it in water absorbs with its most prominent peak at 1.96 eV, where its cross-section for each volume is 31 μm² per μm³ and ε is −3.5 + 5.7i for the polarisation that absorbs most. By 5 eV that cross-section has risen further, to 56. The sphere's plasmon needs ε₁ near −3.5 and a small ε₂.", "From 2.91 eV to 3.85 eV, ε₁ is negative for one polarisation and positive for another, and that is the widest of several such stretches. But to count as hyperbolic it has to be larger in size than ε₂ in both, and no such range is 0.05 eV wide. Within that stretch it comes nearest at 3.32 eV, where ε is −1.8 + 8.5i across c and 2.2 + 8.2i along c.", "The remaining notes are on the crystal's structure and ground state.", "The crystal lies 82 meV per atom above another structure of this formula, one from OQMD in space group P4/nmm too but with its atoms arranged differently."]}, "run_times": {"this_property": ["r²SCAN+rVV10 single point with independent-particle optics (10 atoms, 256 k-points, 128-point k-mesh for the optics, 170 bands, k·p interpolation between the k-points): 2.1 min on 4 vCPUs (Intel Xeon)."]}}